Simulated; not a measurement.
{"formula": "Ce2Pt8P", "space_group": "Amm2", "property": "magnetic ground state among collinear orders", "method": {"name": "r²SCAN", "program": "dft", "known_error": "On compounds of Ce, Yb and the actinides in our tests, it told rightly whether a magnet has a net moment or is an antiferromagnet in 29 of 41, and gave moments to 30 of 43 that have no magnetic order."}, "notes": ["The moments are spins alone, and a site's is that within a sphere whose radius is about 0.4 of its atom's shortest bond.", "The values with spin–orbit coupling rest on a further run, with no atom moved and the spins started along c. All the others leave it out. A small change in Ce's spin doesn't show that the coupling matters little.", "The polarisation is averaged over about 0.1 eV.", "r²SCAN leaves the 4f electron of trivalent Ce at the Fermi level, which can make an insulator a metal. A partly filled 4f shell has several states in r²SCAN, and a calculation can end in one that is up to 0.1 eV per atom above the lowest.", "r²SCAN can give a metal moments that are too large, or that the real one lacks, and can choose the wrong order.", "The moment on Ce is the spin alone, without the orbital moment, which opposes the spin and is usually larger."], "caution": "Some of these results are doubtful; see the notes after them.", "values": {"magnetic_order": "ferromagnetic", "kind_of_order_is_decided_in_this_method": false, "net_moment_μB_per_formula_unit": 1.84, "magnetisation_T": 0.11, "site_moments_μB": {"Ce": 0.91}, "spin_polarisation_at_fermi_level_percent": 44, "with_spin_orbit": {"sizes_of_spin_moments_μB": {"Ce": 0.84}, "net_spin_moment_μB_per_formula_unit": 1.65}, "without_it_on_the_same_k_points": {"sizes_of_spin_moments_μB": {"Ce": 0.9}, "net_spin_moment_μB_per_formula_unit": 1.85}, "list_of_orders": [{"order": "spins opposed in all of the Ce–Ce pairs at 4.27 Å, none at 4.35 Å and none at 5.15 Å", "energy_meV_per_magnetic_atom": -14.2}, {"order": "spins opposed in all of the Ce–Ce pairs at 4.27 Å, none at 4.35 Å and half at 5.15 Å", "energy_meV_per_magnetic_atom": -13.1}, {"order": "spins opposed in all of the Ce–Ce pairs at 4.27 Å, all at 4.35 Å and all at 5.15 Å", "energy_meV_per_magnetic_atom": -12.1}, {"order": "spins opposed in all of the Ce–Ce pairs at 4.27 Å, all at 4.35 Å and half at 5.15 Å", "energy_meV_per_magnetic_atom": -4.9}, {"order": "parallel spins", "energy_meV_per_magnetic_atom": 0}]}, "structure": {"cell": {"a": 4.272, "b": 17.46, "c": 5.42}, "sites": [["Ce", "4d", 0, 0.1244, 0], ["Pt", "2a", 0, 0, 0.4898], ["Pt", "2b", 0.5, 0, 0.8636], ["Pt", "4d", 0, 0.2008, 0.5024], ["Pt", "4e", 0.5, 0.1097, 0.4949], ["Pt", "4e", 0.5, 0.247, 0.7592], ["P", "2b", 0.5, 0, 0.2717]], "relaxed_in": "r²SCAN", "starting_structure": "a calculated one from the Materials Project"}, "ground_state": {"method": "r²SCAN", "program": "dft", "energy_above_hull_meV_per_atom": 0}, "notes_on_the_results": {"notes": ["By their coarse meshes of k-points, the list's energies can be several meV off.", "The magnetic order is undecided, since the lowest states are too close to rank with confidence. One of them has opposed spins and no net moment, and the values are for another.", "This is the lowest state found from 13 collinear starts. The list's distances and energies, per Ce, are from rougher runs with fewer k-points, on the structure relaxed from parallel spins. With the full k-points, and relaxed only where that promised a gain, the best other state lies within 0.1 meV per Ce of it. The list leaves out further states, from −0.1 up."]}}